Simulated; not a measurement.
{"formula": "La2ZnPtO6", "space_group": "P2_1/c", "property": "orbital make-up of the electronic states", "method": {"name": "r²SCAN, with Löwdin's projections of the states", "program": "our DFT code", "known_error": "In our tests on 61 crystals, our DFT code and VASP agreed within 0.05 eV on a centre and 1 point on a share nine times in ten, but another choice of orbitals often changes a share by 10 to 60% of itself, and typically moves a centre by 0.1 eV, or by 0.3 for an early metal's d and 0.7 for a metal's p."}, "notes": ["Our DFT code projects the states on free atoms' orbitals, made orthogonal by Löwdin's method, and our own script averages over energy, so counts and shares are approximate.", "A shell's centre is the mean energy of the middle 80% of its filled states, over all its element's atoms, and its marks are the means around their 10% and 90% points. Its count includes its share of the bonds, so a formally empty shell has one too.", "What a shell has below the lowest energy that is counted, as in the 2s bands of N, O and F, is left out, so its count can be short.", "In our tests against measurement (in arXiv:1505.05245 and arXiv:2007.11150), r²SCAN put the d states of Zn and Cd 1.6 to 3.2 eV too high.", "Energies are from the valence-band top, and states are counted down to −12 eV, or −17 for Zn 3d. A shell may have gaps between its marks, so its centre is a mean and needn't be a level. Weight in a distant band can pull a mark far out, and the centre too.", "The shares of the highest filled and the lowest empty state are means over any states that are degenerate with them. Those within 0.3 eV can differ, since a flatter band nearby can outweigh that state.", "The rest of the states lies in shells that aren't named, such as most elements' outer s, or in no orbital, as between the atoms. Most metals' empty p shells aren't projected on, so their neighbours' counts and shares take in part of that weight.", "The d shell of La is wide enough to take in part of the neighbours' states, so its weight in the filled states can be too high.", "The f shell of La is empty in the free atom, so its count is mixed in from other states, and its weight in the filled states depends much on the projection.", "These states are calculated without spin–orbit coupling, which would split Pt 5d.", "The remaining notes are on the crystal's structure and ground state.", "The gap of an oxide of Zn, Cd, In or tetravalent Sn in r²SCAN is often half the real one."], "structure": {"cell": {"a": 5.59, "b": 5.701, "c": 9.703, "beta": 125.2}, "sites": [["La", "4e", 0.2607, 0.0496, 0.7495], ["Zn", "2a", 0, 0, 0], ["Pt", "2d", 0.5, 0, 0.5], ["O", "4e", 0.1646, 0.0213, 0.2525], ["O", "4e", 0.2553, 0.7037, 0.0464], ["O", "4e", 0.3463, 0.2106, 0.0475]], "relaxed_in": "r²SCAN", "starting_structure": "a calculated one from the Open Quantum Materials Database"}, "values": {"filled_shells": {"La 5d": {"electrons_per_atom": 1.1, "centre_eV": -3.43, "lower_mark_eV": -5.9, "upper_mark_eV": -1.1}, "La 4f": {"electrons_per_atom": 0.2, "centre_eV": -2.4, "lower_mark_eV": -5.1, "upper_mark_eV": -0.6}, "Zn 3d": {"electrons_per_atom": 9.9, "centre_eV": -5.22, "lower_mark_eV": -6.3, "upper_mark_eV": -2.9}, "Pt 5d": {"electrons_per_atom": 7.6, "centre_eV": -3.63, "lower_mark_eV": -6.3, "upper_mark_eV": -0.3}, "O 2p": {"electrons_per_atom": 4.9, "centre_eV": -2.99, "lower_mark_eV": -6.0, "upper_mark_eV": -0.9}}, "shares_within_0.3_eV_of_the_valence_band_top_percent": {"O 2p": 55, "Pt 5d": 37, "La 5d": 3, "La 4f": 1, "Zn 3d": 1, "the rest": 2}, "shares_within_0.3_eV_of_the_conduction_band_bottom_percent": {"Pt 5d": 44, "O 2p": 32, "La 5d": 3, "La 4f": 2, "the rest": 19}, "shares_of_the_highest_filled_state_percent": {"O 2p": 57, "Pt 5d": 37, "La 5d": 2, "La 4f": 1, "Zn 3d": 1, "the rest": 2}, "shares_of_the_lowest_empty_state_percent": {"Pt 5d": 44, "O 2p": 28, "La 4f": 2, "La 5d": 2, "the rest": 23}}, "ground_state": {"method": "r²SCAN", "program": "our DFT code", "energy_above_hull_meV_per_atom": 0, "magnetic_order": "none"}, "run_times": {"this_property": ["Our DFT code, r²SCAN single point with density of states (20 atoms, 100 k-points, 700-point k-mesh for the density of states): 53 s on 16 vCPUs (Intel Xeon)."]}}